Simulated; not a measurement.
{"formula": "YMn3(BO3)4", "space_group": "R3", "property": "orbital make-up of the electronic states", "method": {"name": "r²SCAN+U (U = 1.7 eV on Mn), with Löwdin's projections of the states", "program": "our DFT code", "known_error": "In our tests on eleven compounds of Cr to Ni, VASP's U, which acts on other orbitals than our DFT code's, gave the d states 1 to 9 points more of the valence edge, in one made the lowest empty state another band's, and moved the d states' centre up by up to 0.4 eV and the anion's p down by up to 0.6 in the five where those were compared, while another choice of orbitals often changes a share by 10 to 60% of itself."}, "notes": ["Our DFT code projects the states on free atoms' orbitals, made orthogonal by Löwdin's method, and our own script averages over energy, so counts and shares are approximate.", "A shell's centre is the mean energy of the middle 80% of its filled states, over all its element's atoms, and its marks are the means around their 10% and 90% points. Its count includes its share of the bonds, so a formally empty shell has one too.", "What a shell has below the lowest energy that is counted, as in the 2s bands of N, O and F, is left out, so its count can be short.", "Energies are from the valence-band top, and states are counted down to −12 eV. A shell may have gaps between its marks, so its centre is a mean and needn't be a level. Weight in a distant band can pull a mark far out, and the centre too.", "The U lowers the filled states of the shell that it acts on and raises the empty ones, so these figures depend on its size.", "The shares of the highest filled and the lowest empty state are means over any states that are degenerate with them. Those within 0.3 eV can differ, since a flatter band nearby can outweigh that state.", "The rest of the states lies in shells that aren't named, such as most elements' outer s, or in no orbital, as between the atoms. Most metals' empty p shells aren't projected on, so their neighbours' counts and shares take in part of that weight.", "The d shell of Y is wide enough to take in part of the neighbours' states, so its weight in the filled states can be too high.", "The remaining notes are on the crystal's structure and ground state.", "In our tests on oxides, the gap in r²SCAN with a U missed measured ones by 0.5 eV on average, and was about as often too wide as too narrow.", "r²SCAN+U can choose the wrong magnetic order, or give one to a crystal that really has none.", "With a U, an order of the d orbitals can distort a crystal far more than it really does."], "caution": "The crystal's structure or ground state is in some doubt; see the notes after the results.", "values": {"filled_shells": {"Y 4d": {"electrons_per_atom": 1.1, "centre_eV": -3.98, "lower_mark_eV": -6.7, "upper_mark_eV": -1.8}, "Mn 3d": {"electrons_per_atom": 4.9, "centre_eV": -3.76, "lower_mark_eV": -6.5, "upper_mark_eV": -1.1}, "B 2p": {"electrons_per_atom": 1.0, "centre_eV": -5.51, "lower_mark_eV": -6.9, "upper_mark_eV": -3.0}, "O 2p": {"electrons_per_atom": 5.0, "centre_eV": -3.9, "lower_mark_eV": -7.1, "upper_mark_eV": -1.5}}, "shares_within_0.3_eV_of_the_valence_band_top_percent": {"O 2p": 54, "Mn 3d": 40, "B 2p": 1, "Y 4d": 1, "the rest": 5}, "shares_within_0.3_eV_of_the_conduction_band_bottom_percent": {"Mn 3d": 58, "O 2p": 32, "B 2p": 2, "Y 4d": 1, "the rest": 8}, "shares_of_the_highest_filled_state_percent": {"O 2p": 57, "Mn 3d": 37, "Y 4d": 1, "B 2p": 1, "the rest": 4}, "shares_of_the_lowest_empty_state_percent": {"Mn 3d": 61, "O 2p": 29, "B 2p": 1, "the rest": 9}, "other_spins_edge_below_the_valence_band_top_eV": 1.09, "other_spins_edge_above_the_conduction_band_bottom_eV": 2.39, "top_and_bottom_have_opposite_spins": false}, "structure": {"cell": {"a": 9.433, "c": 7.718}, "sites": [["Y", "3a", 0, 0, 0], ["Mn", "9b", 0.0015, 0.552, 0.0212], ["B", "3a", 0, 0, 0.521], ["B", "9b", 0.1184, 0.337, 0.8593], ["O", "9b", 0.0177, 0.1956, 0.1882], ["O", "9b", 0.0223, 0.602, 0.5684], ["O", "9b", 0.1402, 0.4508, 0.4869], ["O", "9b", 0.1465, 0.1452, 0.5224]], "relaxed_in": "r²SCAN+U (U = 1.7 eV on Mn)", "starting_structure": "a guess, made by putting other elements into a known structure and scaling its cell"}, "ground_state": {"method": "r²SCAN+U", "program": "our DFT code", "energy_above_hull_meV_per_atom": 28, "magnetic_order": "ferromagnetic"}, "notes_on_the_results": {"notes": ["The remaining notes are on the crystal's structure and ground state.", "The crystal's relaxation began in space group R32 with 20 atoms in the primitive cell, and didn't keep that symmetry.", "The electrons with a U may settle in several states, and this is the lowest that a search found in this cell."]}, "run_times": {"this_property": ["Our DFT code, r²SCAN+U single point with density of states (20 atoms, 5×5×5 k-mesh, 10×10×10 k-mesh for the density of states, spin-polarised): 94 s on 16 vCPUs (AMD EPYC)."]}}